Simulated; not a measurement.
{"material": "amorphous SiO₂/largely crystalline HfO₂ with an oxide layer of 50% Ag and 50% Sr, at 10.9×10¹⁴ cations/cm²", "family": "thinner and thicker dipole layers between amorphous silica and largely crystalline hafnia", "design": {"dopant": "Ag", "codopant": "Sr", "share": 50, "cations": 12}, "added_cations_1e14_per_cm2": {"Ag": 5.44, "Sr": 5.44}, "method": "Learned potentials made this structure. NEP89 quenched the two films, and PET-MAD relaxed them, and then, with every mass set to 25 u, melted the middle of the stack at 5000 K, held it at 3200 K for 4.5 ps, cooled it to 1400 K in 9 ps and then to 100 K, and relaxed it. r²SCAN at 500 eV (PAW, Γ point, dipole correction) then relaxed it for up to 12 steps, towards 0.12 eV/Å. Atoms tagged 0 stayed where the potentials put them, and those tagged 2 moved as one body. The undoped stacks' and crystalline oxides' values were calculated beforehand in the DFT code, with the same PAW files. A threshold shift is the vacuum step of a blank, which is the same stack with a layer of HfO₂, less this stack's. The blank's layer has as many cations as this one. What HSE06 adds to the blank is taken from a blank with eight. No cell was tested for whether bonds still join the silica to the hafnia.", "check_against_measurements": "At this dose the method failed its check. With La, Al and Y, mean shifts from the blank were 0.37 V off, where predicting no shift gives 0.29, though the three came out in the measured order. From the stack with no layer, which wasn't the check's zero, they were 0.20 V off. The measured values were interpolated or scaled from other doses, and the other elements and quantities are unchecked at this one. No measured shift was compared for Ag. Measured with Sr alone, in other stacks: the most negative of five caps of unknown dose (Kirsch et al., Applied Physics Letters, 2008), whose shifts were 0.25 to 0.6 V in size (Sivasubramani et al., VLSI Symposium 2007).", "limits": "There is no silicon channel, gate metal or fixed charge, and the layer was put at the interface by hand. The potentials have no explicit long-range electrostatics. PET-MAD's energies favour large dipoles more than r²SCAN's do, so it probably exaggerates differences between layers. The slab's free faces can set its gap. The melt's height is fixed by an assumed volume for each oxide, which the added thickness mostly repeats.", "note": "This is one small glass. Its step scatters from glass to glass by 0.6 to 1.2 V, depending on the layer, so only the mean of many is a prediction. A state's shares are as the DFT code divides it among the atoms, and another division would give other shares.", "zero_of_the_shifts": "The blank only adds HfO₂ to HfO₂, which should shift nothing, yet its vacuum step lies 0.41 ± 0.05 V from that of the stack with no layer, for an unknown cause. So the zero of these shifts is unsure by about that much, and those from the blank were mostly more negative than the measured ones.", "threshold_shift_of_all_cells_V": {"mean": -1.502, "standard_error": 0.084, "cells": 121, "mean_from_the_stack_with_no_layer": -1.075}, "r2SCAN": {"vacuum_step_hafnia_less_silica_eV": -0.389, "slab_gap_eV": 2.323, "highest_filled_state_shares": {"Si": 0.01, "O": 0.48, "Hf": 0.01, "Ag": 0.49, "Sr": 0.01}, "lowest_empty_state_shares": {"Si": 0.03, "O": 0.43, "Hf": 0.02, "Ag": 0.47, "Sr": 0.05}, "threshold_shift_V": -0.253, "largest_force_left_eV_per_angstrom": 0.103, "dopants": {"Ag": {"effective_coordination_number": 3.2, "oxygen_bond_angstrom": 2.314, "share_of_its_oxygens_on_Si": 0.35, "share_of_its_oxygens_on_Hf": 0.65}, "Sr": {"effective_coordination_number": 5.66, "oxygen_bond_angstrom": 2.559, "share_of_its_oxygens_on_Si": 0.52, "share_of_its_oxygens_on_Hf": 0.48}}, "Si_O_Si_bridges": 43, "oxygens_on_one_Si": 10, "O_O_bonds": 0}, "structure_from_the_learned_potentials": {"cell_angstrom": [10.5, 10.5, 30.0], "elements": "Si Si O O Si O Si O Si Si O O O O O O Si O O Si O O Si O O O O O Si O O O O Si O O Si Si O O Si O Si Si O O Si Si O O O O O O Si O O O O O O O Si O O Si O Si Si O O Si O O O O O O Hf O Hf O O O Hf O O O O O O O Hf O O Hf O O O Hf O Hf Hf Hf Hf O Hf O Hf Hf O Hf O O O O O Hf O O Hf Hf O O Hf Hf O O O O O O O O O Hf Hf O O O Hf O Hf Hf O Ag O Sr Sr Sr O Ag Sr O Ag O O Sr O Ag Ag O Sr Ag O", "tags": "010100001110000111011110010011111110011000011100010101100011100111101110222111122111211111221222111121221221211221212112212121111211122211211112111111111111111111111", "positions_angstrom": [[4.026, 0.804, 6.098], [9.321, 3.811, 10.746], [7.85, 9.579, 5.252], [5.476, 7.785, 9.289], [6.425, 9.243, 6.01], [7.815, 1.216, 8.466], [9.622, 6.257, 5.928], [5.628, 2.714, 8.746], [0.497, 10.196, 14.63], [3.431, 5.579, 11.255], [1.911, 10.131, 15.368], [0.784, 2.546, 5.407], [5.471, 4.987, 5.459], [0.204, 5.222, 5.227], [9.85, 6.064, 7.546], [5.978, 3.964, 13.64], [6.967, 2.118, 9.486], [2.146, 1.509, 9.656], [6.724, 6.075, 7.52], [6.41, 6.564, 9.063], [10.392, 4.335, 9.647], [3.134, 7.078, 10.641], [0.109, 7.762, 12.558], [9.876, 7.841, 5.58], [8.093, 5.905, 5.418], [0.306, 1.065, 13.678], [2.8, 4.302, 5.347], [1.184, 4.244, 7.42], [8.149, 6.457, 11.545], [6.537, 1.082, 10.691], [1.348, 6.524, 8.979], [3.592, 4.291, 10.201], [7.965, 3.253, 10.071], [4.776, 4.117, 9.032], [5.818, 5.153, 9.655], [3.598, 0.368, 7.632], [8.024, 10.09, 8.376], [1.833, 7.79, 9.879], [7.039, 6.306, 12.706], [4.524, 2.376, 5.942], [1.084, 0.961, 5.711], [5.212, 10.276, 5.626], [9.383, 9.387, 5.822], [7.506, 10.339, 11.312], [0.816, 7.995, 11.135], [4.642, 5.819, 12.263], [1.238, 4.073, 5.808], [2.177, 0.593, 8.42], [4.113, 4.438, 7.599], [5.697, 6.338, 14.793], [6.049, 7.687, 5.611], [2.183, 9.238, 9.207], [2.629, 0.649, 5.23], [8.183, 9.688, 9.945], [5.761, 5.524, 13.394], [6.734, 9.429, 7.612], [9.28, 9.691, 7.427], [1.032, 0.646, 7.298], [7.788, 6.681, 10.007], [2.21, 4.992, 12.177], [8.696, 2.543, 14.18], [10.432, 10.447, 5.129], [4.257, 4.004, 6.042], [6.554, 9.334, 12.071], [9.005, 5.074, 11.703], [9.417, 1.721, 13.046], [8.61, 0.51, 12.303], [0.467, 5.274, 8.44], [1.743, 5.397, 13.751], [9.02, 7.662, 12.222], [9.96, 2.672, 11.747], [6.55, 6.152, 5.925], [5.467, 9.836, 24.059], [7.933, 8.417, 22.716], [2.917, 9.96, 24.172], [7.784, 4.516, 19.418], [0.483, 6.421, 13.403], [0.201, 1.109, 22.114], [9.578, 3.942, 20.336], [10.44, 9.988, 24.215], [9.769, 1.413, 23.862], [8.424, 4.441, 16.496], [0.118, 8.233, 22.114], [0.639, 8.149, 18.008], [9.536, 4.751, 23.729], [3.016, 6.676, 17.575], [9.621, 2.329, 18.927], [6.671, 6.658, 20.668], [2.326, 1.349, 18.826], [0.032, 4.948, 22.008], [3.028, 6.618, 24.1], [7.957, 4.565, 22.545], [0.635, 1.176, 19.842], [0.532, 3.076, 24.009], [8.402, 6.443, 24.19], [6.688, 10.022, 22.489], [3.726, 0.778, 12.296], [6.179, 6.287, 18.156], [5.402, 4.921, 22.004], [8.452, 5.831, 17.865], [5.497, 1.361, 22.253], [0.165, 8.295, 19.936], [4.172, 8.3, 23.61], [1.862, 3.072, 22.483], [5.834, 10.259, 17.063], [2.685, 8.327, 22.196], [1.573, 10.023, 22.566], [6.418, 0.013, 15.207], [4.224, 1.113, 23.863], [7.468, 1.696, 19.57], [10.29, 5.153, 18.642], [9.594, 8.092, 23.767], [0.342, 6.503, 24.071], [5.39, 8.556, 21.849], [2.762, 4.865, 22.256], [7.183, 1.247, 17.677], [5.75, 1.804, 24.871], [1.995, 5.491, 18.731], [7.182, 10.304, 20.43], [8.619, 3.023, 24.571], [6.898, 6.392, 22.673], [5.774, 4.893, 19.942], [8.008, 0.933, 23.141], [8.436, 2.527, 21.13], [4.291, 5.0, 23.764], [4.773, 6.382, 16.645], [4.876, 8.425, 16.414], [1.47, 9.857, 20.496], [8.782, 7.279, 16.473], [3.448, 3.077, 23.934], [9.898, 10.168, 19.055], [1.45, 6.693, 20.348], [4.988, 9.36, 18.943], [5.52, 6.829, 24.047], [2.702, 1.209, 22.342], [1.655, 6.527, 22.502], [3.807, 2.834, 18.163], [2.076, 3.786, 17.628], [5.98, 4.356, 24.551], [1.049, 3.102, 20.579], [9.341, 8.984, 17.373], [3.792, 4.694, 19.432], [6.627, 8.454, 19.633], [6.809, 2.87, 23.631], [4.745, 4.149, 16.806], [4.939, 2.396, 12.785], [0.309, 9.0, 13.538], [4.543, 9.538, 10.526], [10.473, 3.089, 16.566], [1.99, 2.34, 11.828], [8.807, 7.658, 19.349], [4.606, 0.064, 14.08], [2.746, 9.424, 17.69], [1.217, 4.016, 14.404], [9.052, 4.922, 14.329], [2.904, 6.106, 14.595], [7.353, 9.092, 17.83], [7.256, 8.424, 14.302], [4.423, 1.226, 17.113], [3.004, 8.292, 14.684], [3.376, 3.507, 15.127], [5.67, 2.807, 19.514], [6.734, 2.745, 15.707], [4.233, 0.434, 20.418], [9.779, 10.084, 15.722]]}, "structure_after_r2SCAN": {"cell_angstrom": [10.5, 10.5, 30.0], "elements": "Si Si O O Si O Si O Si Si O O O O O O Si O O Si O O Si O O O O O Si O O O O Si O O Si Si O O Si O Si Si O O Si Si O O O O O O Si O O O O O O O Si O O Si O Si Si O O Si O O O O O O Hf O Hf O O O Hf O O O O O O O Hf O O Hf O O O Hf O Hf Hf Hf Hf O Hf O Hf Hf O Hf O O O O O Hf O O Hf Hf O O Hf Hf O O O O O O O O O Hf Hf O O O Hf O Hf Hf O Ag O Sr Sr Sr O Ag Sr O Ag O O Sr O Ag Ag O Sr Ag O", "tags": "010100001110000111011110010011111110011000011100010101100011100111101110222111122111211111221222111121221221211221212112212121111211122211211112111111111111111111111", "positions_angstrom": [[4.026, 0.804, 6.098], [9.266, 3.886, 10.679], [7.85, 9.579, 5.252], [5.474, 7.795, 9.257], [6.425, 9.243, 6.01], [7.815, 1.216, 8.466], [9.622, 6.257, 5.928], [5.628, 2.714, 8.746], [0.57, 10.364, 14.415], [3.384, 5.676, 11.116], [2.028, 10.273, 15.044], [0.784, 2.546, 5.407], [5.471, 4.987, 5.459], [0.204, 5.222, 5.227], [9.85, 6.064, 7.546], [6.218, 3.968, 13.079], [6.987, 2.158, 9.455], [2.14, 1.615, 9.561], [6.724, 6.075, 7.52], [6.413, 6.582, 9.034], [10.422, 4.36, 9.654], [3.151, 7.185, 10.506], [0.098, 7.859, 12.482], [9.876, 7.841, 5.58], [8.093, 5.905, 5.418], [0.385, 1.188, 13.426], [2.8, 4.302, 5.347], [1.184, 4.244, 7.42], [8.167, 6.576, 11.39], [6.595, 1.169, 10.696], [1.335, 6.557, 8.94], [3.554, 4.353, 10.119], [7.947, 3.369, 9.925], [4.787, 4.126, 9.022], [5.825, 5.171, 9.65], [3.598, 0.368, 7.632], [8.024, 10.09, 8.376], [1.814, 7.861, 9.796], [6.934, 6.491, 12.397], [4.524, 2.376, 5.942], [1.084, 0.961, 5.711], [5.212, 10.276, 5.626], [9.383, 9.387, 5.822], [7.495, 10.372, 11.294], [0.835, 8.065, 11.069], [4.556, 5.859, 12.158], [1.238, 4.073, 5.808], [2.177, 0.593, 8.42], [4.113, 4.438, 7.599], [5.736, 6.156, 14.546], [6.049, 7.687, 5.611], [2.127, 9.33, 9.133], [2.629, 0.649, 5.23], [8.183, 9.704, 9.94], [5.82, 5.509, 13.08], [6.734, 9.429, 7.612], [9.28, 9.691, 7.427], [1.032, 0.646, 7.298], [7.863, 6.736, 9.835], [2.121, 5.167, 12.006], [8.745, 2.569, 14.104], [10.432, 10.447, 5.129], [4.257, 4.004, 6.042], [6.47, 9.389, 11.967], [8.972, 5.166, 11.625], [9.413, 1.761, 12.936], [8.617, 0.501, 12.279], [0.467, 5.274, 8.44], [1.736, 5.475, 13.616], [9.026, 7.749, 12.104], [9.858, 2.715, 11.63], [6.55, 6.152, 5.925], [5.298, 10.013, 23.582], [7.764, 8.594, 22.239], [2.749, 10.137, 23.695], [7.634, 4.668, 18.98], [0.49, 6.543, 13.354], [0.051, 1.303, 21.635], [9.421, 4.117, 19.879], [10.272, 10.164, 23.738], [9.6, 1.59, 23.385], [8.289, 4.598, 16.112], [-0.048, 8.403, 21.65], [0.444, 8.371, 17.58], [9.367, 4.927, 23.252], [2.822, 6.802, 17.237], [9.449, 2.488, 18.483], [6.499, 6.812, 20.186], [2.158, 1.47, 18.372], [-0.124, 5.099, 21.539], [2.86, 6.794, 23.623], [7.788, 4.742, 22.068], [0.462, 1.339, 19.397], [0.364, 3.253, 23.532], [8.233, 6.62, 23.713], [6.52, 10.198, 22.012], [3.652, 0.946, 11.955], [5.972, 6.313, 17.686], [5.241, 5.086, 21.534], [8.264, 6.016, 17.444], [5.328, 1.538, 21.776], [-0.027, 8.448, 19.506], [4.003, 8.476, 23.134], [1.693, 3.249, 22.006], [5.671, 10.411, 16.641], [2.516, 8.503, 21.719], [1.405, 10.2, 22.089], [6.298, 0.159, 14.815], [4.055, 1.29, 23.386], [7.345, 1.853, 19.118], [10.113, 5.343, 18.237], [9.425, 8.269, 23.29], [0.173, 6.68, 23.594], [5.227, 8.727, 21.356], [2.594, 5.041, 21.778], [7.071, 1.337, 17.239], [5.581, 1.98, 24.394], [1.815, 5.576, 18.346], [6.989, 10.479, 19.968], [8.451, 3.2, 24.094], [6.729, 6.568, 22.196], [5.624, 5.04, 19.458], [7.839, 1.11, 22.664], [8.292, 2.684, 20.69], [4.123, 5.177, 23.288], [4.497, 6.378, 16.183], [4.8, 8.444, 15.894], [1.283, 10.017, 20.029], [8.637, 7.491, 16.061], [3.279, 3.254, 23.457], [9.64, 10.347, 18.704], [1.268, 6.865, 19.899], [4.8, 9.502, 18.47], [5.352, 7.006, 23.57], [2.533, 1.385, 21.865], [1.487, 6.704, 22.025], [3.614, 2.974, 17.745], [1.886, 3.914, 17.206], [5.811, 4.533, 24.074], [0.91, 3.283, 20.084], [9.168, 9.211, 16.998], [3.618, 4.77, 19.012], [6.435, 8.618, 19.206], [6.64, 3.047, 23.154], [4.519, 4.216, 16.338], [4.959, 2.488, 12.396], [0.292, 9.118, 13.417], [4.543, 9.615, 10.402], [10.293, 3.123, 16.154], [1.906, 2.528, 11.661], [8.618, 7.825, 18.909], [4.389, 0.301, 13.831], [2.597, 9.484, 17.352], [1.221, 4.056, 14.156], [8.964, 5.105, 14.07], [2.914, 6.161, 14.471], [7.152, 9.208, 17.386], [6.949, 8.396, 14.205], [4.285, 1.401, 16.654], [3.058, 8.389, 14.249], [3.292, 3.102, 14.689], [5.548, 2.95, 19.013], [6.623, 2.897, 15.361], [4.079, 0.651, 19.934], [9.893, 10.416, 15.536]]}, "run_times": ["melt and quench of 2 cells with the learned potential PET-MAD, 64 runs (165 atoms): 2,866 to 7,043 s each on 4 vCPUs (AMD EPYC, Intel Xeon).", "r²SCAN relaxation, 124 runs (165 atoms): 115 to 1,288 s each on 16 vCPUs (AMD EPYC, Intel Xeon).", "HSE06 single point, 4 runs (165 atoms): 513 to 999 s each on 16 vCPUs (AMD EPYC, Intel Xeon)."]}